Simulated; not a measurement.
{"formula": "NiSeO3", "space_group": "Pnma", "property": "magnetic ground state among collinear orders", "method": {"name": "r²SCAN+U (U = 2.4 eV on Ni)", "program": "dft", "known_error": "On oxides and halides with a U in our tests, it told rightly whether a magnet has a net moment or is an antiferromagnet in 158 of 184, missed measured ordered moments by 0.3 μB on average, and gave an order to 10 of 11 that really have none."}, "notes": ["The moments are spins alone, and a site's is that within a sphere whose radius is about 0.4 of its atom's shortest bond.", "A real form can lie above another if it is made at high pressure or temperature. DFT can also misrank two forms, as r²SCAN puts rutile above anatase, and hcp Co above bcc.", "In our tests on oxides of divalent Mn or Ni, the gap in r²SCAN with a U was mostly too narrow, by up to 1.8 eV."], "caution": "Some of these results are doubtful; see the notes after them.", "values": {"magnetic_order": "antiferromagnetic", "kind_of_order_is_decided_in_this_method": true, "net_moment_μB_per_formula_unit": 0.0, "site_moments_μB": {"Ni": [1.71, -1.71]}, "list_of_orders": [{"order": "the ground state's order (spins opposed in all of the Ni–Ni pairs at 3.77 Å, all at 3.85 Å and none at 4.95 Å)", "energy_meV_per_magnetic_atom": -19.5}, {"order": "spins opposed in half of the Ni–Ni pairs at 3.77 Å, all at 3.85 Å and none at 4.95 Å", "energy_meV_per_magnetic_atom": -16.5}, {"order": "spins opposed in none of the Ni–Ni pairs at 3.77 Å, all at 3.85 Å and none at 4.95 Å", "energy_meV_per_magnetic_atom": -13.3}, {"order": "spins opposed in all of the Ni–Ni pairs at 3.77 Å, half at 3.85 Å and none at 4.95 Å", "energy_meV_per_magnetic_atom": -12.5}, {"order": "parallel spins", "energy_meV_per_magnetic_atom": 0}]}, "structure": {"cell": {"a": 5.905, "b": 7.55, "c": 4.947}, "sites": [["Ni", "4a", 0, 0, 0], ["Se", "4c", 0.0213, 0.25, 0.4805], ["O", "4c", 0.0719, 0.25, 0.8238], ["O", "8d", 0.1829, 0.0754, 0.361]], "relaxed_in": "r²SCAN+U (U = 2.4 eV on Ni)", "starting_structure": "a calculated one from the Materials Project"}, "ground_state": {"method": "r²SCAN+U", "program": "dft", "energy_above_hull_meV_per_atom": 17}, "notes_on_the_results": {"notes": ["By their coarse meshes of k-points, the list's energies can be several meV off.", "The crystal lies 17 meV per atom above another structure of this formula, one from the Materials Project in space group C2/c.", "Spins are opposed in all of the Ni–Ni pairs at 3.77 Å and in all at 3.85 Å. The spins form alternating (110) layers, 2.3 Å apart.", "This is the lowest state found from 18 collinear starts. The list's distances and energies, per Ni, are from rougher runs with fewer k-points, on the structure relaxed from parallel spins. With the full k-points, and relaxed only where that promised a gain, this state lies 19.5 meV per Ni below parallel spins. The list leaves out further states, from −10.6 up."]}}